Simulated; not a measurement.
{"formula": "C14H18N4", "space_group": "Pc", "property": "refractive index and optical absorption", "method": {"name": "r²SCAN+rVV10 by independent particles, moved to HSE06's gap, without excitons, local fields, phonons or spin–orbit coupling", "program": "dft", "known_error": "In our tests on three crystals of molecules or rare-gas atoms the refractive index was 6 to 9% too high, partly because their relaxed cells are denser than the measured ones."}, "notes": ["Local fields, which are strong in a molecule or a molecular ion, would lower the index most along its bonds, and can halve the birefringence.", "The onsets rest on HSE06's gap, which is too narrow in such crystals, and leave out excitons, which lower a real edge and so take back much of that error, or reverse it. In our two tests, that gap lay 0.3 and 0.4 eV above the measured edge of absorption.", "Coordinates of k are in the reciprocal axes of the conventional cell.", "The remaining notes are on the crystal's structure and ground state.", "In a crystal of molecules, the gap in r²SCAN+rVV10 was typically 35 to 45% narrower than by G₀W₀ in our tests."], "values": {"refractive_index_at_long_wavelengths": 1.81, "electronic_permittivity": 3.28, "refractive_index_at_589_nm": 1.88, "refractive_index_at_589_nm_by_polarisation": {"at 11° from a": 1.63, "at 32° from c": 1.99, "along b": 2.01}, "birefringence_at_long_wavelengths": 0.308, "birefringence_at_589_nm": 0.38, "abbe_number": 14, "onset_of_direct_absorption_at_1_per_μm_eV": 3.67, "onset_above_band_gap_eV": 0.05, "onset_of_direct_absorption_at_10_per_μm_eV": 3.7, "direct_absorption_at_589_nm_per_μm": 0, "efficiency_of_an_ideal_solar_cell_0.5_μm_thick_by_direct_absorption_percent": 0.6}, "structure": {"cell": {"a": 7.336, "b": 6.477, "c": 13.686, "beta": 110.19}, "sites": [["C", "2a", 0, 0.0209, 0], ["C", "2a", 0.0529, 0.2519, 0.6478], ["C", "2a", 0.0689, 0.0608, 0.6042], ["C", "2a", 0.0687, 0.2215, 0.0081], ["C", "2a", 0.143, 0.2807, 0.7541], ["C", "2a", 0.1775, 0.0987, 0.17], ["C", "2a", 0.2501, 0.1212, 0.8177], ["C", "2a", 0.2683, 0.0704, 0.2768], ["C", "2a", 0.4302, 0.3474, 0.5226], ["C", "2a", 0.5902, 0.3371, 0.7085], ["C", "2a", 0.6275, 0.369, 0.112], ["C", "2a", 0.6466, 0.465, 0.8069], ["C", "2a", 0.6978, 0.2388, 0.2102], ["C", "2a", 0.8962, 0.0791, 0.4028], ["H", "2a", 0.0509, 0.3351, 0.9477], ["H", "2a", 0.128, 0.4285, 0.788], ["H", "2a", 0.2724, 0.3887, 0.1282], ["H", "2a", 0.3185, 0.1464, 0.9007], ["H", "2a", 0.3509, 0.1929, 0.3263], ["H", "2a", 0.3289, 0.2278, 0.5276], ["H", "2a", 0.3552, 0.4486, 0.4571], ["H", "2a", 0.489, 0.2164, 0.7123], ["H", "2a", 0.5138, 0.4737, 0.3167], ["H", "2a", 0.5536, 0.275, 0.5071], ["H", "2a", 0.5524, 0.2683, 0.0462], ["H", "2a", 0.5795, 0.1412, 0.2168], ["H", "2a", 0.7202, 0.2637, 0.7007], ["H", "2a", 0.7208, 0.3709, 0.8753], ["H", "2a", 0.7531, 0.4356, 0.0968], ["H", "2a", 0.8119, 0.1368, 0.2037], ["H", "2a", 0.8659, -0.0178, 0.3338], ["H", "2a", 0.9726, 0.3749, 0.598], ["N", "2a", 0.1725, 0.2693, 0.1094], ["N", "2a", 0.4941, 0.468, 0.6184], ["N", "2a", 0.7766, 0.3676, 0.3025], ["N", "2a", 0.8542, 0.2734, 0.3979]], "relaxed_in": "r²SCAN+rVV10", "starting_structure": "a measured one from the Crystallography Open Database"}, "ground_state": {"method": "r²SCAN+rVV10", "program": "dft", "energy_above_hull_meV_per_atom": 186, "magnetic_order": "none"}, "notes_on_the_results": {"notes": ["Every transition is moved up by 0.76 eV, which makes the least direct gap 3.67 eV, as in HSE06. The band gap in HSE06 is 3.62 eV, and without phonons nothing is absorbed between the two.", "The transition across r²SCAN+rVV10's least direct gap, at a point near k = (0.5, 0.27, 0), is weak: its Kane energy 2|p|²/m is 0.35 eV, as a mean over polarisations. The first transition at that point whose mean Kane energy is 1 eV or more lies 1.13 eV higher. But absorption is strong just above that gap, so the transition across the least direct gap doesn't describe the edge.", "Some polarisation reaches 1 per μm at 3.67 eV, and at 3.79 eV all of them do, a spread of 0.12 eV. The first polarisation lies at 51° from a and the last at 33° from c, 88° apart.", "Up to 11 eV, the mean ε₂, smoothed by 0.1 eV, has 5 peaks, of which the lowest in energy and the most prominent are 4.8 at 3.9 eV, 2.5 at 4.3 eV, 3.4 at 5.0 eV and 1.3 at 7.7 eV.", "The remaining notes are on the crystal's structure and ground state.", "Its volume ends 6% smaller than in the measured structure from which it began. The calculation leaves out thermal and zero-point expansion."]}, "run_times": {"this_property": ["HSE06 single point with band energies (72 atoms, 18 k-points, bands at 7 k-points): 63 s on 32 vCPUs (Intel Xeon).", "r²SCAN+rVV10 single point with independent-particle optics (72 atoms, 32 k-points, 16-point k-mesh for the optics, 253 bands, k·p interpolation between the k-points): 37 s on 16 vCPUs (AMD EPYC).", "r²SCAN+rVV10 single point with independent-particle optics (72 atoms, 32 k-points, 1 k-point for the optics, 97 empty bands): 39 s on 16 vCPUs (Intel Xeon).", "Together these used 54 vCPU-minutes."]}}